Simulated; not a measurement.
{"formula": "NaCeAgS3", "space_group": "P2_1/m", "property": "band gap", "method": {"name": "HSE06, without phonons or spin–orbit coupling, but for the values that name the coupling", "program": "dft", "known_error": "In our three tests on gaps that end in an empty f level, HSE06 without spin–orbit coupling lay 0 to 1.1 eV above the measured optical gap."}, "notes": ["The change that spin–orbit coupling makes to the gap is from HSE06 made self-consistent with it.", "Coordinates of k are in the reciprocal axes of the conventional cell.", "The remaining notes are on the crystal's structure and ground state.", "r²SCAN leaves the 4f electron of trivalent Ce at the Fermi level, which can make an insulator a metal. A partly filled 4f shell has several states in r²SCAN, and a calculation can end in one that is up to 0.1 eV per atom above the lowest."], "caution": "The crystal's structure or ground state is in some doubt; see the notes after the results.", "structure": {"cell": {"a": 7.114, "b": 4.13, "c": 9.956, "beta": 100.75}, "sites": [["Na", "2e", 0.1294, 0.25, 0.1659], ["Ag", "2e", 0.8525, 0.25, 0.4378], ["Ce", "2e", 0.3705, 0.25, 0.8189], ["S", "2e", 0.0122, 0.25, 0.6869], ["S", "2e", 0.5107, 0.25, 0.3177], ["S", "2e", 0.7214, 0.25, 0.0084]], "relaxed_in": "r²SCAN", "starting_structure": "a calculated one from the Alexandria database"}, "values": {"band_gap_eV": 1.68, "gap_type": "indirect", "valence_top_at": "zone-boundary point k = (0.5, 0, −0.5)", "conduction_bottom_at": "zone-boundary point k = (0, 0.5, 0.5)", "least_direct_gap_eV": 1.78, "least_direct_gap_at": "zone-boundary point k = (0.5, 0, −0.5)", "band_gap_with_spin_orbit_eV": 1.56, "least_direct_gap_with_spin_orbit_eV": 1.63}, "ground_state": {"method": "r²SCAN", "program": "dft", "energy_above_hull_meV_per_atom": 25, "band_gap_eV": 0.83, "magnetic_order": "none"}, "notes_on_the_results": {"notes": ["The remaining notes are on the crystal's structure and ground state.", "Its Ce comes out tetravalent, with no moment, which is doubtful in a compound without N, O, F or Cl: in our tests Ce was trivalent in all 30 such compounds that had a gap and a measured structure, though most of their formulas ask for that. So the real crystal, if it exists, may have moments on Ce, and then a narrower gap or none, whatever the method's usual error."]}, "run_times": {"this_property": ["HSE06 single point with band energies, 2 runs (12 atoms, bands at 9 k-points): 88 s (18 k-points) and 7.2 min (70 k-points) on 16 vCPUs (Intel Xeon).", "r²SCAN+SOC single point with band energies (12 atoms, 48 k-points, with a search for the band edges over many further k-points): 18 s on 16 vCPUs (Intel Xeon).", "HSE06+SOC single point with band energies (12 atoms, 18 k-points, bands at 2 k-points): 8.0 min on 16 vCPUs (Intel Xeon).", "Together these used 4.5 vCPU-hours."]}}